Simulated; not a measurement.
{"formula": "Ca3Ag8", "space_group": "Im-3m", "property": "dilute substitutional solute", "of": {"solute": "Cu"}, "method": {"name": "r²SCAN supercell, relaxed in a fixed cell and corrected for its strain", "program": "dft", "known_error": "In pure non-magnetic metals, plain r²SCAN missed 22 measured heats of solution by 0.13 eV on average and up to 0.5, 32 changes of volume by 0.6 Å³ and up to 3.8, with transition metals' the worst, and 18 bindings with a vacancy by 0.07 eV and up to 0.2, and all three heats at saturation were 0.3 to 0.7 eV too high; no compound was checked."}, "notes": ["One atom of Cu took the place of one of Ag or Ca in a supercell of 66 atoms that repeats every 9.9 Å, and the atoms were relaxed in the fixed cell. Each of three unlike sites was calculated.", "An element's sites are numbered in the order in which the structure lists them."], "structure": {"cell": {"a": 9.919}, "sites": [["Ca", "12e", 0.2825, 0, 0], ["Ag", "8c", 0.25, 0.25, 0.25], ["Ag", "24h", 0, 0.3393, 0.3393]], "relaxed_in": "r²SCAN", "starting_structure": "a calculated one from the Materials Project"}, "values": {"replaces": "Ag", "site": ["Ag", "8c", 0.25, 0.25, 0.25], "heat_of_solution_from_its_element_eV": 0.22, "chemical_potential_of_the_replaced_atom_for_that_heat_from_its_element_eV": -0.1, "heat_of_solution_at_saturation_eV": 0.22, "change_of_volume_Å3_per_solute_atom": -5.8}, "ground_state": {"method": "r²SCAN", "program": "dft", "energy_above_hull_meV_per_atom": 38, "magnetic_order": "none"}, "notes_on_the_results": {"notes": ["Its heat of solution on Ag1 is 0.22 eV, counted from fcc Cu (space group Fm-3m). By these energies the host lies above a mixture of other phases, and so can't grow in equilibrium. The conditions that those would set stand in for its growth, with a chemical potential, counted from the element at 0 K, of −0.10 eV for Ag. The heat would be 0.25 eV on Ag2 and 1.50 eV on Ca. None of the compounds of Cu that were calculated would form first in that growth, so the heat at saturation is the same. The higher the heat at saturation, the less dissolves. The host lies 38 meV per atom above its competing phases of other formulas, and is taken as level with them for the chemical potentials, which is a convention: setting them by the host and some of those phases could move a heat by many times that much.", "With the Cu on Ag1, relaxing moves the nearest atoms: 6 Ag by 0.09 Å inwards. The Cu stays on the site, and as nearest neighbours has 6 Ag at 2.68 Å. By the cell's stress and the host's bulk modulus, each atom of Cu would shrink the crystal by 5.8 Å³, or 26% of a mean atom's volume. The Cu has next to no moment.", "On Ag2 the Cu would change the volume by −6.4 Å³, and has 8 Ag at 2.64 to 3.34 Å and 4 Ca at 3.13 to 3.29 Å. On Ca it would change the volume by −12.1 Å³, and has 12 Ag at 2.72 to 3.74 Å.", "No site between the atoms was calculated. Each cell was relaxed again after the Cu had been pushed 0.3 Å off its place, so that no symmetry could hold it. That gained no more than 0.02 eV. A lower form may still have been missed. Zero-point motion and the entropy of vibrations are left out."]}, "run_times": {"this_property": ["Choice of a supercell: 2 s on 16 vCPUs (AMD EPYC).", "r²SCAN single point (22 atoms, 300 k-points): 1.8 min on 4 vCPUs (Intel Xeon Platinum 8488C).", "r²SCAN single point, 8 runs: from 31 s (22 atoms, 300 k-points) to 4.3 min (66 atoms, 100 k-points) on 16 vCPUs, summing to 15 min.", "r²SCAN relaxation in a fixed cell, 9 runs (66 atoms, 16 k-points): from 47 s (3 steps) to 2.3 min (5 steps) on 16 vCPUs, summing to 11 min.", "Together these used 7.1 vCPU-hours.", "Its runs, timed or not, include those on the perfect crystal, but not any shared ones behind its elements' energies and its competing phases."]}}